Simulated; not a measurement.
{"formula": "Rb2S2", "space_group": "P-62m", "property": "dielectric response", "method": {"name": "r²SCAN perturbation theory for the field, and r²SCAN+rVV10 finite displacements for the vibrations, at 0 K", "program": "dft", "known_error": "In our tests against measurements, in r²SCAN, electronic permittivities of main-group and closed-shell compounds were typically 4% too high (65 crystals), and static ones under 20 were 4% off (85, mostly measured at room temperature)."}, "notes": ["The indices and the reflectance, at normal incidence, hold well below the gap and above the vibrations, and the polarisability is by Clausius and Mossotti's relation. A single permittivity is a mean over directions, and the single index and the reflectance follow from the mean electronic permittivity. The principal indices are listed lowest first, and the birefringence is their spread.", "Tensors have x along a and y in the plane of a and b, and a Born tensor is that of the atom at its site's listed position, with a row for each direction of the field. An element's sites are numbered in the structure's order.", "The listed frequencies are harmonic, at Γ and transverse, with each degenerate set given once. Stability away from Γ wasn't calculated.", "The static permittivity is for a cell that keeps its shape, so it leaves out any part from a piezoelectric strain.", "The remaining notes are on the crystal's structure and ground state.", "The gap in r²SCAN+rVV10 is typically 20 to 30% too narrow, by our tests."], "structure": {"cell": {"a": 8.855, "c": 5.981}, "sites": [["Rb", "3f", 0.3054, 0, 0], ["Rb", "3g", 0.6408, 0, 0.5], ["S", "2e", 0, 0, 0.3228], ["S", "4h", "1/3", "2/3", 0.1786]], "relaxed_in": "r²SCAN+rVV10", "starting_structure": "a calculated one from the Materials Project"}, "values": {"static_permittivity": 5.27, "electronic_permittivity": 2.98, "ionic_permittivity": 2.29, "refractive_index": 1.73, "principal_refractive_indices": [1.667, 1.667, 1.836], "birefringence": 0.168, "reflectance_below_the_gap": 0.071, "electronic_polarisability_Å3_per_formula_unit": 12.8, "static_permittivity_tensor": [[4.7, 0, 0], [0, 4.7, 0], [0, 0, 6.4]], "electronic_permittivity_tensor": [[2.78, 0, 0], [0, 2.78, 0], [0, 0, 3.37]], "born_charges_e": [{"site": "Rb1", "mean": 1.08, "tensor": [[1.13, 0, 0], [0, 1.15, 0], [0, 0, 0.96]]}, {"site": "Rb2", "mean": 1.14, "tensor": [[1.15, 0, 0], [0, 1.11, 0], [0, 0, 1.16]]}, {"site": "S1", "mean": -1.1, "tensor": [[-1.13, 0, 0], [0, -1.13, 0], [0, 0, -1.04]]}, {"site": "S2", "mean": -1.11, "tensor": [[-1.13, 0.01, 0], [-0.01, -1.13, 0], [0, 0, -1.07]]}], "infrared_active_frequencies_cm-1": [74, 77, 80, 82, 98, 115, 144, 151, 156], "permittivity_that_each_adds": [0.03, 0.01, 0.01, 0.09, 0.44, 0.56, 0.29, 0.72, 0.13], "other_optical_frequencies_cm-1": [52, 61, 74, 76, 90, 104, 104, 122, 145, 151, 460, 461, 484], "highest_polar_longitudinal_frequency_cm-1": 192}, "ground_state": {"method": "r²SCAN+rVV10", "program": "dft", "energy_above_hull_meV_per_atom": 0, "magnetic_order": "none"}, "notes_on_the_results": {"notes": ["Of the 2.29 that the ions add to the mean permittivity, 0.72 comes from the vibration at 151 cm⁻¹ (kinetic energy 78% S and 22% Rb), 0.56 from that at 115 cm⁻¹ (75% S and 25% Rb) and 0.44 from that at 98 cm⁻¹ (78% S and 22% Rb). The polar vibrations' mean frequency, weighted by what each adds and taken over inverse squares, is 121 cm⁻¹.", "The lowest optical vibration's kinetic energy is 84% Rb and 16% S, and the highest one's 100% S."]}, "run_times": {"this_property": ["r²SCAN+rVV10 finite-difference Γ-point phonons with their ground state (12 atoms, 45 k-points): 97 s on 4 vCPUs (Intel Xeon 6975P-C).", "r²SCAN DFPT permittivity and Born charges with their ground state (12 atoms, 45 k-points, further k-points of its own for the field's response): 17 s on 16 vCPUs (AMD EPYC).", "Together these used 11 vCPU-minutes."]}}